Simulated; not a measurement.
{"formula": "Ca2Pt4ZnGe3", "space_group": "P-4m2", "property": "Bader charges", "method": {"name": "r²SCAN, with Bader's analysis of the density", "program": "our DFT code", "known_error": "In our tests on over 100 crystals, our DFT code's and VASP's mean charges of an element differed by 0.01 e in the median, and by about 0.3 e at most, in perchlorates, where our DFT code's match a calculation with all the electrons."}, "notes": ["Sites are numbered by element in the order of the structure's list, and are given only where an element's atoms differ by 0.05 e or more.", "A Bader charge is not an oxidation state: in a salt it's usually smaller, and in an alloy it also counts how the atoms share the space.", "Our own script averages the atoms' charges, and gives any maximum of the density on a bond between two like atoms of a non-metal or metalloid to those atoms.", "Electrons between the atoms, as in an electride, count as an atom's unless the density has a maximum there.", "The values leave out spin–orbit coupling."], "structure": {"cell": {"a": 4.239, "c": 10.352}, "sites": [["Ca", "2g", 0, 0.5, 0.2526], ["Pt", "1a", 0, 0, 0], ["Pt", "1b", 0.5, 0.5, 0], ["Pt", "2g", 0, 0.5, 0.6336], ["Zn", "1c", 0.5, 0.5, 0.5], ["Ge", "1d", 0, 0, 0.5], ["Ge", "2g", 0, 0.5, 0.8677]], "relaxed_in": "r²SCAN", "starting_structure": "a calculated one from the Alexandria database"}, "values": {"mean_charges_e": {"Ca": 1.46, "Pt": -1.08, "Zn": 0.44, "Ge": 0.32}, "charges_of_unlike_sites_e": {"Pt1": -0.83, "Pt2": -0.84, "Pt3": -1.33, "Ge1": 0.25, "Ge2": 0.36}, "mean_basin_volumes_Å3": {"Ca": 13.5, "Pt": 24.3, "Zn": 13.4, "Ge": 16.2}}, "ground_state": {"method": "r²SCAN", "program": "our DFT code", "energy_above_hull_meV_per_atom": 0, "magnetic_order": "none"}, "run_times": {"this_property": ["Our DFT code, r²SCAN single point with Bader charges (10 atoms, 486 k-points): 51 s on 4 vCPUs (AMD EPYC)."]}}